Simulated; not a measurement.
{"subject": "Diffusion of one Mo adatom on Ta(110) with Sb in a quarter of its top layer", "series": ["Adatoms on Ta(110) with Sb in a quarter of its top layer, in which the adatom changes", "Mo adatoms on Ta(110), with a solute in a quarter of its top layer, in which the solute changes"], "substrate": "The cell has Ta₆₀Sb₄ and one adatom, in 11.41 × 11.41 Å at 109°, and is 22.5 Å high. It was cut from the bcc crystal (a = 3.294 Å in r²SCAN+rVV10), with close-packed rows along x, and its lowest 32 atoms are held. The added element's arrangement is a chosen model, p(2×2), and wasn't compared with others, such as mixed, clustered or misfitted ones. The clean slab was relaxed in each semilocal method, also from one random shake, which found nothing lower by over 0.02 eV. The lowest site's slab was also relaxed without its adatom. That found nothing lower in PBEsol. It ended under that clean slab, by 0.07 eV in r²SCAN+rVV10 (with atoms moved by up to 0.6 Å) and 0.13 eV in RPBE (with atoms moved by up to 0.7 Å). So there adsorption energies count from that reconstructed layer, which this cell's size may select, and whose arrangement the site may or may not share. The clean surface's other values, the changes from it and the names of places are of the first structure. No other reconstruction was tried, whatever the real face does.", "method": {"r²SCAN+rVV10": "Plane-wave PAW in the DFT code, with a cutoff of 450 eV (the middle of a smooth one), 3 × 3 k-points centred on Γ, Gaussian smearing of 0.15 eV extrapolated to zero, and a dipole correction. Spin is collinear, with a free moment. Each site and saddle is converged to 0.03 eV/Å on DFT's own forces, and each saddle's DFT curvature along its path is negative or nearly zero, unless a doubt says otherwise. Forces had an SCF tolerance of 1e-6 eV an atom, which is looser than the default. Each energy had the default, and the program's search for lower electronic states.", "PBEsol": "Converged in the same way at its own lattice constant (-0.4%), with a cutoff of 420 eV. Its points began at r²SCAN+rVV10's, and it had no search of its own for other sites or paths.", "RPBE": "Converged in the same way at its own lattice constant (+1.4%), with a cutoff of 420 eV. Its points began at r²SCAN+rVV10's, and it had no search of its own for other sites or paths.", "search": "The learned potential PET-MAD-S v1.6.0 and then PET-OMat-S v1.0.0, corrected to this case's 59 r²SCAN+rVV10 points, proposed the structures. From 13 unlike places it found 4 sites and traced 13 paths between sites, and 6 exchanges with one surface atom, of which DFT followed the lowest if it came within about 0.6 eV of the hops. Every energy here is DFT's, but which sites a saddle joins, and the stability of each point in other directions, rest on that corrected potential.", "left_out": "The energies have no zero-point or thermal part, and no spin–orbit coupling. The cell is neutral, and the surface has no defects but those named."}, "known_errors": ["No measurement on a strained, capped, alloyed or partly covered metal was compared. Against 87 measured barriers on flat faces, mostly of metals, r²SCAN+rVV10's median error is 26% (0.08 eV), more often too high than too low, which misses our mark of 20%. Between cases that share an adatom or a substrate and differ by over 0.1 eV, it has the right order in 169 of 186 pairs, with a mean error of 47% of the mean difference. The measurements have errors too, and those of different laboratories sometimes differ severalfold. On the 67 that all three have, the median errors are 25% in r²SCAN+rVV10, 26% in PBEsol and 19% in RPBE.", "Against 26 measured adsorption energies of metal atoms, nearly all on metals, r²SCAN+rVV10's median error is 26% (0.53 eV; always guessing the measured median gives 15%), and it binds too strongly in 21. That misses our mark of 10%.", "A harder search from other starts, begun on another potential, was made for 24 random cases of this sort. It changed none of 31 barriers by over 0.03 eV, and 2 more had a value in only one of the searches. Rearranged structures are only met by chance, and it met one over 0.1 eV below the usual search's lowest in 1 of those cases. In one its lowest site was 1.6 eV (20%) higher.", "In 15 random cases on flat metals, two more layers with a finer k-mesh and more vacuum changed barriers by a mean of 0.01 eV (2% of their mean size) and at most 0.03 eV, and adsorption energies by a mean of 0.04 eV (1% or less of their mean size) and at most 0.14 eV. In 1 case the larger cell gave no barrier. In one more the two cells' lowest sites were unlike structures, 2.8 eV apart.", "In 11 random cases on flat metals, a wider cell changed barriers by a mean of 0.01 eV (3% of their mean size) and at most 0.07 eV, and adsorption energies by a mean of 0.04 eV (1% of their mean size) and at most 0.11 eV. In one more the two cells' lowest sites were unlike structures, 1.1 eV apart."], "meanings": "An adsorption energy is from the clean slab and the free atom, and is negative where the atom binds. A barrier for hopping is the highest saddle on the lowest route that was found from the adatom's lowest site to a copy of it, less that site's energy. A structure counts as rearranged, and not as a site, if an atom of the slab has left its place, or if the adatom lies over 2 Å below where it would touch the slab from above (by covalent radii). In an exchange the adatom takes a surface atom's place, and that atom becomes the adatom. Its barrier also counts from the lowest site.", "doubts": ["Some of these results are doubtful; see the notes after them."], "energies_eV": {"barrier for hopping, in the easiest direction": {"r²SCAN+rVV10": 1.228, "PBEsol": 1.161, "RPBE": 1.136}, "barrier for exchange with a surface atom": {"r²SCAN+rVV10": 0.65, "PBEsol": 0.593, "RPBE": 0.502}, "adsorption energy": {"r²SCAN+rVV10": -4.232, "PBEsol": -5.353, "RPBE": -4.186}, "energy after an exchange, from the adatom's lowest site": {"r²SCAN+rVV10": -2.275}, "adsorption energy in the rearranged structure": {"r²SCAN+rVV10": -6.508}}, "not_found": ["r²SCAN+rVV10 has no barrier for hopping in any other direction, as it didn't converge on a saddle at the top of the path."], "agreement_between_methods": ["The barrier for hopping spans 0.092 eV among these 3 methods, or 8% of their mean size.", "The adsorption energy spans 1.167 eV among these 3 methods, or 25% of their mean size.", "Of the easiest hop and exchange, exchange is lower in r²SCAN+rVV10, PBEsol and RPBE.", "They agree on the sign of each energy that more than one of them gives."], "routes_in_r²SCAN+rVV10": {"barrier for hopping, in the easiest direction": "On the corrected potential the route has 2 moves, of 3.5 and 3.1 Å, and advances by (3.8, 5.4) Å.", "barrier for exchange with a surface atom": "On the corrected potential the Sb atom that is pushed out ends 3.4 Å from where the adatom was."}, "sites_and_saddles_in_r²SCAN+rVV10": {"lowest site": {"nearest_neighbours_A": "1 Ta at 2.43, 1 Ta at 2.58, 1 Ta at 2.63", "height_over_the_clean_slab's_outermost_atom_A": 1.1, "most_displaced_atom_of_the_slab": "Sb, by 0.94 Å, with its neighbours 1 Ta at 2.82, 1 Ta at 2.84, 1 Ta at 2.85, 1 Ta at 2.87, 1 Ta at 2.92, 1 Ta at 3.21 Å", "adatom's_Bader_charge_e": -0.39, "adatom's_Hirshfeld_moment_muB": 0.0, "atoms_around_the_adatom_A": "Mo 0.00 0.00 0.00; Ta -1.16 -1.50 -1.51; Ta -1.61 1.38 -1.47; Ta 1.70 -1.42 -1.41; Sb 1.80 1.53 -1.17; Ta 0.17 0.05 -3.59"}, "saddle of the hop in the easiest direction": {"energy_over_the_lowest_site_eV": 1.228, "nearest_neighbours_A": "1 Ta at 2.30, 1 Ta at 2.65", "height_over_the_clean_slab's_outermost_atom_A": 1.27, "most_displaced_atom_of_the_slab": "Sb, by 0.99 Å, with its neighbours 1 Ta at 2.80, 1 Ta at 2.81, 2 Ta at 2.88, 1 Ta at 3.01, 1 Ta at 3.32 Å", "adatom's_Bader_charge_e": -0.2, "adatom's_Hirshfeld_moment_muB": 0.25, "cell's_moment_muB": 0.27, "adatom's_rough_share_of_the_motion_along_the_path": 0.8, "atoms_around_the_adatom_A": "Mo 0.00 0.00 0.00; Ta -0.13 1.47 -1.77; Ta -1.68 -1.22 -1.64; Sb 1.08 -2.06 -1.28; Ta 2.65 1.51 -1.55; Ta -3.05 1.38 -1.55; Sb -1.51 3.59 -0.54; Ta -1.19 0.13 -3.99; Ta 1.71 0.00 -3.82"}, "saddle of the exchange": {"energy_over_the_lowest_site_eV": 0.65, "nearest_neighbours_A": "1 Ta at 2.49, 2 Ta at 2.51, 1 Sb at 2.65", "height_over_the_clean_slab's_outermost_atom_A": 0.69, "most_displaced_atom_of_the_slab": "Sb, by 1.64 Å, with its neighbours 1 Mo at 2.65, 1 Ta at 2.70, 1 Ta at 2.81, 1 Ta at 2.97 Å", "adatom's_Bader_charge_e": -0.41, "adatom's_Hirshfeld_moment_muB": 0.42, "cell's_moment_muB": 0.28, "adatom's_rough_share_of_the_motion_along_the_path": 0.5, "atoms_around_the_adatom_A": "Mo 0.00 0.00 0.00; Ta 1.65 -1.49 -1.13; Ta -2.12 0.80 -1.07; Ta -1.21 -1.91 -1.10; Sb 0.97 2.46 0.16; Ta -0.20 -0.21 -3.21; Ta 3.32 1.16 -1.11"}, "end of the exchange": {"energy_over_the_lowest_site_eV": -2.275, "nearest_neighbours_A": "2 Ta at 2.68, 2 Ta at 2.71, 1 Sb at 2.75, 1 Ta at 2.76, 1 Ta at 2.80", "height_over_the_clean_slab's_outermost_atom_A": -0.35, "most_displaced_atom_of_the_slab": "Sb, by 2.44 Å, with its neighbours 1 Ta at 2.74, 1 Mo at 2.75, 2 Ta at 3.01 Å", "place": "in the place of the atom that it pushed out", "adatom's_Bader_charge_e": -0.56, "adatom's_Hirshfeld_moment_muB": 0.0, "atoms_around_the_adatom_A": "Mo 0.00 0.00 0.00; Ta 0.86 -2.54 -0.07; Ta -2.68 -0.03 -0.07; Ta -0.78 2.60 0.02; Ta 2.71 0.13 0.02; Sb 1.00 1.41 2.14; Ta -0.92 -1.30 -2.26; Ta 0.99 1.40 -2.21; Ta -1.87 1.41 -2.30; Ta 1.95 -1.29 -2.30; Ta -1.91 -2.71 0.02; Ta 2.04 2.89 0.08"}}, "clean_surface": {"work_function_eV": {"r²SCAN+rVV10": 4.25, "PBEsol": 4.26, "RPBE": 4.02}, "top_layer's_d_band_centre_from_the_Fermi_level_eV": {"r²SCAN+rVV10": {"Ta": 1.04}}}, "free_atom": {"moment_muB": {"r²SCAN+rVV10": 6.0, "PBEsol": 6.0, "RPBE": 6.0}}, "notes_on_the_results": {"doubts": ["The search in r²SCAN+rVV10 ended with a site or path that DFT hadn't converged and that might change a barrier.", "In r²SCAN+rVV10 the routes are those of an earlier round of the search. The last round's corrected potential lost one of them, or put its site or top at a point that DFT hadn't converged, within 0.1 eV.", "The search met a structure in which the atom has gone beneath the surface, or displaced or reacted with its atoms, and which is 2.27 eV lower in r²SCAN+rVV10. So any barriers are those of a metastable adatom. In r²SCAN+rVV10 that structure is the exchange's end.", "In r²SCAN+rVV10 a path between sites that is lower than the hop leads down into a rearranged structure, on the corrected potential. It wasn't counted as a hop, so the atom may well sink or react before it hops, and no rates are given."]}, "run_times": ["r²SCAN+rVV10 relaxation of a bulk metal in the DFT code (1 atoms): 12 s on 8 vCPUs (AMD EPYC).", "r²SCAN+rVV10 relaxation of a clean slab (64 atoms): 902 s on 16 vCPUs (AMD EPYC).", "search for sites and paths on the learned potential PET-MAD-S v1.6.0 (65 atoms): 1,024 s on 8 vCPUs (AMD EPYC).", "r²SCAN+rVV10 single points that steer the search in the DFT code, 15 runs (65 atoms): 485 to 3,431 s each on 16 vCPUs (AMD EPYC, AMD EPYC 9755, Intel Xeon, Intel Xeon 6975P-C).", "search for sites and paths on the learned potential PET-OMat-S v1.0.0, corrected to the DFT points so far, 6 runs (65 atoms): 241 to 654 s each on 16 vCPUs (AMD EPYC, Intel Xeon).", "r²SCAN+rVV10 points that settle a minimum, and its search for lower states, in the DFT code, 3 runs (65 atoms): 1,602 to 2,324 s each on 16 vCPUs (AMD EPYC, Intel Xeon, Intel Xeon 6975P-C).", "r²SCAN+rVV10 points that settle a saddle, and its search for lower states, in the DFT code, 6 runs (65 atoms): 1,110 to 3,355 s each on 16 vCPUs (AMD EPYC, Intel Xeon, Intel Xeon 6975P-C).", "search for sites and paths on the learned potential PET-OMat-S v1.0.0, corrected to the DFT points so far, 3 runs (65 atoms): 474 to 674 s each on 8 vCPUs (AMD EPYC, Intel Xeon).", "r²SCAN+rVV10 single point of a clean slab, with the search for lower states, in the DFT code (64 atoms): 2,891 s on 16 vCPUs (Intel Xeon).", "r²SCAN+rVV10 states of a free atom in the DFT code (1 atoms): 25 s on 8 vCPUs (AMD EPYC).", "r²SCAN+rVV10 single points for the adatom's vibrations in the DFT code, 2 runs (65 atoms): 1,588 to 5,246 s each on 16 vCPUs (Intel Xeon, Intel Xeon Platinum 8488C).", "PBEsol relaxation of a bulk metal in the DFT code (1 atoms): 8 s on 8 vCPUs (AMD EPYC).", "PBEsol relaxation of a clean slab, 2 runs (64 atoms): 44 to 1,138 s each on 16 vCPUs (AMD EPYC, Intel Xeon).", "PBEsol single point of a clean slab, with the search for lower states, in the DFT code (64 atoms): 528 s on 16 vCPUs (Intel Xeon).", "PBEsol states of a free atom in the DFT code (1 atoms): 10 s on 8 vCPUs (AMD EPYC).", "PBEsol points that settle a minimum, and its search for lower states, in the DFT code (65 atoms): 867 s on 16 vCPUs (AMD EPYC).", "PBEsol points that settle a saddle, and its search for lower states, in the DFT code, 2 runs (65 atoms): 1,091 to 1,770 s each on 16 vCPUs (Intel Xeon, Intel Xeon 6975P-C).", "RPBE relaxation of a bulk metal in the DFT code (1 atoms): 9 s on 8 vCPUs (AMD EPYC).", "RPBE relaxation of a clean slab, 2 runs (64 atoms): 84 to 879 s each on 16 vCPUs (Intel Xeon).", "RPBE single point of a clean slab, with the search for lower states, in the DFT code (64 atoms): 532 s on 16 vCPUs (AMD EPYC).", "RPBE states of a free atom in the DFT code (1 atoms): 9 s on 8 vCPUs (AMD EPYC).", "RPBE points that settle a minimum, and its search for lower states, in the DFT code (65 atoms): 1,364 s on 16 vCPUs (AMD EPYC).", "RPBE points that settle a saddle, and its search for lower states, in the DFT code, 2 runs (65 atoms): 1,525 to 1,647 s each on 16 vCPUs (Intel Xeon, Intel Xeon 6975P-C).", "r²SCAN+rVV10 single points that steer the search in the DFT code (65 atoms): 30 s on one H100.", "r²SCAN+rVV10 relaxation of a clean slab (64 atoms): 27 s on one H100.", "r²SCAN+rVV10 single point of a clean slab, with the search for lower states, in the DFT code (64 atoms): 49 s on one H100.", "PBEsol relaxation of a clean slab (64 atoms): 37 s on one H100.", "PBEsol single point of a clean slab, with the search for lower states, in the DFT code (64 atoms): 34 s on one H100.", "RPBE relaxation of a clean slab (64 atoms): 18 s on one H100.", "RPBE single point of a clean slab, with the search for lower states, in the DFT code (64 atoms): 26 s on one H100."]}